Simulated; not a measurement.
{"formula": "Ba6RhAgAu", "space_group": "P-31c", "property": "relaxed structure and formation energy", "method": {"name": "r²SCAN", "program": "dft", "known_error": "On alloys and other crystals with few anions or none in our tests, it missed measured formation enthalpies by 0.05 eV per atom and volumes by 1.5% on average. Its competing phases and elements may have used any of our builds. Put on one zero, their energies agreed within 0.13 meV per atom in nine of ten, but about one magnetic run in fifty ended in another state."}, "notes": ["A learned potential took the relaxation's first steps, and DFT finished it. No distortion of lower symmetry was looked for, except any that an order of spins or orbitals brings, so the crystal may be unstable against one.", "The values with spin–orbit coupling rest on a further run, with no atom moved. All the others leave it out.", "The hull is built from a list of measured and predicted phases of these elements, in the same method. Most of those were relaxed by a learned potential and then loosely by DFT, which in a few left the potential's cell as it was.", "In our tests the cohesive energies of 22 transition metals missed by 0.4 eV per atom on average, and a compound carries its elements' errors in proportion.", "The states at the Fermi level are averaged over about 0.1 eV.", "The formation energy is relative to bcc Ba, fcc Rh, fcc Ag and fcc Au.", "Our list of phases has no other structure of this formula, so none was compared."], "structure": {"cell": {"a": 8.016, "c": 15.219}, "sites": [["Ba", "12i", 0.0198, 0.3542, 0.1335], ["Rh", "2c", "1/3", "2/3", 0.25], ["Ag", "2b", 0, 0, 0], ["Au", "2d", "2/3", "1/3", 0.25]], "relaxed_in": "r²SCAN", "before_relaxation": {"source": "a calculated one from the Alexandria database", "space_group": "P-31c", "cell": {"a": 8.079, "c": 15.258}, "sites": [["Ba", "12i", 0.0183, 0.3528, 0.1328], ["Rh", "2c", "1/3", "2/3", 0.25], ["Ag", "2b", 0, 0, 0], ["Au", "2d", "2/3", "1/3", 0.25]]}}, "values": {"formation_energy_eV_per_atom": -0.334, "energy_above_hull_meV_per_atom": 17, "cohesive_energy_eV_per_atom": 3.0, "band_gap_eV": 0.0, "states_at_fermi_level_per_eV_per_atom": 0.62, "unenhanced_sommerfeld_coefficient_mJ_per_K2_per_mol_of_atoms": 1.45, "density_g_per_cm3": 4.83, "volume_Å3_per_atom": 47.05, "magnetic_order": "none", "formation_energy_with_spin_orbit_eV_per_atom": -0.331, "band_gap_with_spin_orbit_eV": 0.0, "states_at_fermi_level_with_spin_orbit_per_eV_per_atom": 0.63, "dimensions_of_bonding": 3, "is_polar": false, "nearest_neighbours_Å": {"Ba–Rh": 3.07, "Ba–Au": 3.27, "Ba–Ag": 3.43}, "neighbours": {"Ba": "1 Rh at 3.07 Å, 1 Au at 3.27 Å and 1 Ag at 3.43 Å", "Rh": "6 Ba at 3.07 Å [octahedron]", "Ag": "6 Ba at 3.43 Å [octahedron]", "Au": "6 Ba at 3.27 Å [octahedron, angles 83 to 93°]"}, "lowest_mixture_of_other_formulas": [{"formula": "Ba6RhAu2", "space_group": "P2_1/c", "share_of_atoms": 0.5, "formation_energy_eV_per_atom": -0.472, "structure_is_from": "OQMD"}, {"formula": "Ba4Rh", "space_group": "P3_121", "share_of_atoms": 0.278, "formation_energy_eV_per_atom": -0.199, "structure_is_by_analogy": true}, {"formula": "BaAg", "space_group": "Pnma", "share_of_atoms": 0.222, "formation_energy_eV_per_atom": -0.267, "structure_is_from": "the Materials Project"}], "energy_above_that_mixture_meV_per_atom": 17}, "notes_on_the_results": {"notes": ["No lower state came from starting with parallel spins."]}, "run_times": {"relaxation_and_ground_state": ["The learned potential PET-MAD, first guess at the structure, which DFT may not use (18 atoms): 12 s on 4 vCPUs (AMD EPYC).", "r²SCAN single point, 2 runs (18 atoms): 17 s (48 k-points, light settings) and 41 s (12 k-points, spin-polarised) on 4 vCPUs (AMD EPYC).", "r²SCAN single point, 2 runs (18 atoms, 48 k-points, spin-polarised, light settings): 13 to 21 s each on 16 vCPUs (AMD EPYC).", "r²SCAN relaxation, 2 runs (18 atoms): 23 s (144 k-points, 2 steps) and 25 s (75 k-points, 5 steps) on 16 vCPUs (AMD EPYC).", "r²SCAN single point with band energies (18 atoms, 75 k-points, bands at 51 k-points): 33 s on 16 vCPUs (AMD EPYC).", "r²SCAN single point with density of states (18 atoms, 32 k-points, 256-point k-mesh for the density of states): 17 s on 16 vCPUs (AMD EPYC).", "r²SCAN+SOC single point with density of states (18 atoms, 32 k-points, 256-point k-mesh for the density of states): 48 s on 16 vCPUs (AMD EPYC).", "Together these used 53 vCPU-minutes."]}}